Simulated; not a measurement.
{"formula": "KAgGeF6", "space_group": "P312", "property": "electric field gradients and quadrupole couplings", "method": {"name": "r²SCAN", "program": "dft", "known_error": "In our tests on 74 crystals, 83 quadrupole couplings of various elements lay typically 10% from the measured ones, and within 25% four times in five, though small ones can be far off."}, "notes": ["The gradients are for atoms at rest. Vzz is the tensor's principal value of largest size. A coupling is the size of eQVzz/h, for the isotope's tabulated quadrupole moment Q (Stone, IAEA, INDC(NDS)-0833, 2021).", "The remaining notes are on the crystal's structure and ground state.", "r²SCAN puts Cu's and Ag's filled d levels too high, so such a compound's gap is typically 1 to 2 eV too narrow, and can close."], "values": {"sites": {"K": {"Vzz_1e21_V_per_m2": 0.149, "asymmetry": 0.0, "Vzz_axis": "along c", "isotope": "39K", "quadrupole_coupling_size_MHz": 0.218, "highest_NQR_line_MHz": 0.109}, "Ag": {"Vzz_1e21_V_per_m2": 6.32, "asymmetry": 0.0}, "Ge": {"Vzz_1e21_V_per_m2": 0.36, "asymmetry": 0.0, "isotope": "73Ge", "quadrupole_coupling_size_MHz": 1.7, "highest_NQR_line_MHz": 0.283}, "F": {"Vzz_1e21_V_per_m2": 12.9, "asymmetry": 0.29}}}, "structure": {"cell": {"a": 5.827, "c": 5.113}, "sites": [["K", "1a", 0, 0, 0], ["Ag", "1d", "1/3", "2/3", 0.5], ["Ge", "1f", "2/3", "1/3", 0.5], ["F", "6l", 0.4124, 0.079, 0.7024]], "relaxed_in": "r²SCAN", "starting_structure": "a calculated one from the Alexandria database"}, "ground_state": {"method": "r²SCAN", "program": "dft", "energy_above_hull_meV_per_atom": 23, "magnetic_order": "none"}, "run_times": {"this_property": ["r²SCAN single point with electric field gradients (9 atoms, 324 k-points): 15 s on 4 vCPUs (Intel Xeon)."]}}